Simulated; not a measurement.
{"formula": "SrAg(SeO3)2", "space_group": "C2/c", "property": "band gap", "method": {"name": "HSE06, without phonons or spin–orbit coupling", "program": "dft", "known_error": "We have no test on such magnets, and in our tests on 44 magnetic insulators of 3d metals HSE06 missed the measured gap by 0.7 eV on average."}, "notes": ["Whether the gap is direct is judged in the zone of the magnetic cell, which is twice as large as the crystal's primitive cell and folds its bands.", "The remaining notes are on the crystal's structure and ground state.", "r²SCAN can choose the wrong magnetic order, or give one to a crystal that really has none."], "structure": {"cell": {"a": 7.961, "b": 5.351, "c": 15.417, "beta": 90.88}, "sites": [["Ag", "4a", 0, 0, 0], ["Sr", "4e", 0, 0.0598, 0.25], ["Se", "8f", 0.1372, 0.4977, 0.1019], ["O", "8f", 0.0367, 0.2206, 0.614], ["O", "8f", 0.0336, 0.299, 0.4087], ["O", "8f", 0.1964, 0.4362, 0.204]], "relaxed_in": "r²SCAN", "starting_structure": "a calculated one from the Open Quantum Materials Database"}, "values": {"band_gap_eV": 2.23, "gap_type": "indirect", "least_direct_gap_eV": 2.28, "sizes_of_the_largest_moments_within_atomic_spheres_μB": {"Ag": 0.49, "O": 0.11}}, "ground_state": {"method": "r²SCAN", "program": "dft", "energy_above_hull_meV_per_atom": 58, "band_gap_eV": 0.91, "magnetic_order": "antiferromagnetic"}, "run_times": {"this_property": ["HSE06 single point with band energies (40 atoms, 18 k-points, bands at 7 k-points, spin-polarised): 2.5 min on 32 vCPUs (AMD EPYC)."]}}